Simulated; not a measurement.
{"step": "RhI* → Rh* + I*", "face": "MnP-type RhSi(011)", "about": "Part of a network of reactions for the thermal atomic layer deposition of RhSi on itself. The slab was cut from the crystal at rev-vdW-DF2's lattice (a = 5.570, b = 3.107, c = 6.393 Å), and is 7.0 Å thick, with its lowest 50% of atoms held and Si outermost. In rev-vdW-DF2 it had the lowest surface energy of 38 endings of 9 low-index faces that aren't polar, each in its smallest cell, at chemical potentials midway between those of the film's equilibria with its two neighbouring solids. In rev-vdW-DF2's tests of this slab with Cl, CO and an adatom, a finer k-mesh than the energies' moved an energy of adsorption by up to 0.02 eV (1.2%), and more held layers by 0.05 eV (3.8%), where the percentages are of those energies' mean size. The film is taken to be this form of the crystal, though it may grow in another, or be amorphous.", "method": "Plane-wave PAW DFT in our DFT code. rev-vdW-DF2 made the structures and vibrations, from starts that learned potentials proposed, and r²SCAN+rVV10, optB88-vdW and RPBE are single points on those structures. optB88-vdW is close kin to rev-vdW-DF2, so their agreement shows little, and RPBE has no dispersion, so it binds large fragments too weakly. A star marks what is adsorbed. Each fragment is alone in its cell on a clean face, where a film that grows is crowded and rough. Energies are electronic, with no zero-point energy unless they say so. The slab is Rh48Si48, with its lowest 48 atoms held, in a cell of 1.58 nm² by 22.5 Å, with a dipole correction. Its k-mesh is 2×2 shifted for structures and 2×2 shifted for energies, which are extrapolated from a Gaussian smearing of 0.2 eV. Each energy had a search for lower electronic states. rev-vdW-DF2's also tested for a magnet, and the other methods have spin only where it found one. Wavenumbers are with the slab held still, so by the reduced mass the stretch of a bond to one of its atoms is too low, by up to about half where that atom is much the lighter. Reactants and products are each at their lowest found, and apart, from runs that aren't among those timed here. Atoms count as bonded within 1.22 times the sum of their covalent radii plus 0.1 Å, and hollows of different stacking aren't told apart.", "search": "The learned potential PET-MAD began 18 scans and 40 guesses with the bonds half made, and refined the lowest, which it also tried at 24 other places. Another learned potential climbed from 32 copies of the lowest tops. DFT tried 4 of the lowest paths, and a lower one may exist. Moves between sites and conformers are taken to be faster than the step. One calculator jumped between all these structures, which is the likely cause of any warning on its trajectory's energy.", "known_errors": ["Against 15 barriers of small molecules on Ru, Rh, Ir and NiAl, derived from measurements (three are those of functionals that match molecular beams, one of them RPBE), the mean absolute error was 0.41 eV (46% of the mean size) in rev-vdW-DF2, 0.50 (55%) in r²SCAN+rVV10, 0.35 (39%) in optB88-vdW and 0.16 (18%) in RPBE. On average rev-vdW-DF2 put the 7 from the gas 0.56 eV (77%) too low, the 5 splittings on the surface 0.29 eV (31%) too low and the 3 recombinations 0.28 eV (22%) too high. In rev-vdW-DF2, 29 differences between them of over 0.2 eV (0.87 on average) were 58% off, and 86% had the right sign. So rev-vdW-DF2 missed our pass mark (0.2 eV and 25%, with differences under 50% off and 85% right in sign). RPBE met it. Trends between faces are barely tested. No measured case had a halogen, a precursor or a large ligand, or was on Mo or a silicide.", "In all 26 whole reactions that were checked against tabulated enthalpies (of metal halides, carbonyls and RuO₄), all four methods put the way from the gaseous precursor to the film too far uphill, by a mean 1.6 to 1.9 eV a molecule (47% to 57% of the mean size). Their spread doesn't show this error, and how it's shared among the steps is unknown.", "A random 162 steps were searched again on PET-MAD alone, about three times as hard and from another seed. In rev-vdW-DF2 its top was over 0.1 eV lower (about 14% of a typical barrier) in 24, and that much higher in 11. Only 10 of the lower ones were converged saddles that lead to the products, and those were at most 0.5 eV lower.", "As a test of the program alone, VASP made r²SCAN+rVV10 single points on the same structures for 1099 steps of smaller fragments without spin. Its barriers differed from our DFT code's by a mean 0.004 eV (0.6% of their mean size), and by at most 0.03."], "outcome": "The top is a saddle that was converged on DFT's forces, with a negative curvature along its mode. DFT relaxations from its two sides gave the structures before and after it. Those could stop at 0.05 eV/Å, so either may be a shelf and no true minimum.", "top_above_the_reactants_eV": {"rev-vdW-DF2": 0.54, "r²SCAN+rVV10": 0.56, "optB88-vdW": 0.5, "RPBE": 0.36, "range": "0.20 eV, 41% of their mean size (0.06 eV without RPBE)"}, "reaction_energy_eV": {"rev-vdW-DF2": 0.58, "r²SCAN+rVV10": 0.68, "optB88-vdW": 0.59, "RPBE": 0.61, "range": "0.10 eV, 16% of their mean size (0.10 eV without RPBE)", "signs": "agree"}, "rates": {"about": "By transition-state theory, at kT/h over the highest in free energy of the top and the two sides, with no tunnelling, diffusion or count of equivalent paths. Where two fragments meet, a constant is per site, and is to be multiplied by both coverages. The adsorbate's atoms vibrate harmonically on a rigid slab, with imaginary modes and those under 50 cm⁻¹ raised to that, which understates the entropy of what is loosely bound.", "°C": [200, 300, 400], "forward": {"rev-vdW-DF2_zero_point_change_to_the_top_eV": -0.01, "rev-vdW-DF2_prefactor_over_the_top_at_300_°C_per_s": "1.9e+12", "log10_rate_constant_per_s": {"rev-vdW-DF2": [6.6, 7.6, 8.3], "r²SCAN+rVV10": [5.9, 7.2, 8.1], "optB88-vdW": [6.9, 8.0, 8.6], "RPBE": [6.6, 7.8, 8.7], "range": [1.0, 0.8, 0.6], "range_without_RPBE": [1.0, 0.8, 0.5]}}, "backward": {"rev-vdW-DF2_zero_point_change_to_the_top_eV": 0.0, "rev-vdW-DF2_prefactor_over_the_top_at_300_°C_per_s": "1.6e+12", "log10_rate_constant_per_s": {"rev-vdW-DF2": [12.7, 12.6, 12.5], "r²SCAN+rVV10": [13.0, 13.1, 13.1], "optB88-vdW": [13.0, 13.1, 12.9], "RPBE": [13.0, 13.1, 13.1], "range": [0.3, 0.5, 0.6], "range_without_RPBE": [0.3, 0.5, 0.6]}}}, "in_rev-vdW-DF2": {"apart": {"RhI*": "Rh to 4 Rh and 2 Si; I to 1 Rh", "Rh*": "Rh to 4 Rh and 2 Si", "I*": "I to 2 Rh and 1 Si"}, "along_the_path": {"before": {"eV_against_the_top_on_the_structures_mesh": -0.45, "parting_Rh1–I2_Å": 2.6, "bonded": "Rh to 4 Rh and 2 Si; I to 1 Rh"}, "top": {"eV_against_the_top_on_the_structures_mesh": 0.0, "parting_Rh1–I2_Å": 3.85, "bonded": "Rh to 4 Rh and 2 Si; I to 1 Si"}, "after": {"eV_against_the_top_on_the_structures_mesh": -0.02, "parting_Rh1–I2_Å": 4.51, "bonded": "Rh to 4 Rh and 2 Si; I to 1 Si"}}, "at_the_top": {"bonds_to_the_slab_Å": {"Rh1–Si(s)": [2.24, 2.37], "Rh1–Rh(s)": [2.67, 2.77, 2.91, 2.93], "I2–Si(s)": [2.56]}, "bader_charge_e": -0.99, "bader_charges_e": {"Rh1": -0.55, "I2": -0.43}, "work_function_eV": {"clean": 4.84, "with_it": 4.93}, "d_band_centre_of_the_bonded_atoms_when_clean_eV": -2.06, "largest_move_of_a_slab_atom_Å": 0.29, "wavenumbers_cm-1": "23i 32 117 123 143 185", "structure_Å": "Rh1 0.00 0.00 0.89; I2 -0.11 -3.49 2.51; Si(s) 0.14 0.03 -1.48; Rh(s) 0.27 2.38 -0.77; Rh(s) 0.82 -2.18 -0.88; Rh(s) -1.85 -1.22 -0.61; Rh(s) 2.38 0.43 -0.46; Si(s) -1.75 1.25 0.26; Si(s) 0.51 -4.39 0.20"}}, "notes": ["In rev-vdW-DF2, r²SCAN+rVV10, optB88-vdW, RPBE the top lies below the reactants or the products, so the barrier is only the rise to the higher of those."], "run_times": ["a search for a fragment's poses with the learned potential PET-MAD (98 atoms): 231 s on 16 vCPUs (Intel Xeon).", "a search for a step's saddles with the learned potential PET-MAD (98 atoms): 899 s on 16 vCPUs (Intel Xeon).", "rev-vdW-DF2 search for a saddle and its ends in our DFT code, with the learned potential PET-MAD choosing the steps, 2 runs (98 atoms): 390 to 833 s each on 16 vCPUs (AMD EPYC).", "rev-vdW-DF2 relaxation of a slab in our DFT code (96 atoms): 34 s on 16 vCPUs (AMD EPYC).", "rev-vdW-DF2 single point on a slab in our DFT code, with a search for lower electronic states, 3 runs (96 to 98 atoms): 20 to 280 s each on 16 vCPUs (AMD EPYC).", "r²SCAN+rVV10 single point on a slab in our DFT code, with a search for lower electronic states, 2 runs (96 to 98 atoms): 98 to 367 s each on 16 vCPUs (AMD EPYC, Intel Xeon).", "optB88-vdW single point on a slab in our DFT code, with a search for lower electronic states, 2 runs (96 to 98 atoms): 34 to 46 s each on 16 vCPUs (AMD EPYC, Intel Xeon).", "RPBE single point on a slab in our DFT code, with a search for lower electronic states, 2 runs (96 to 98 atoms): 19 to 25 s each on 16 vCPUs (AMD EPYC).", "searches for saddles and their ends with a learned potential, and not DFT (98 atoms): 13 s on one shared H100.", "rev-vdW-DF2 force constants of an adsorbate by finite differences in our DFT code (98 atoms): 463 s on 16 vCPUs (Intel Xeon)."]}